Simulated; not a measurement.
{"material": "amorphous Ti₀.₉P₀.₁O₂.₀₅ on GaN", "family": "amorphous insulators on GaN and silicon carbide", "design": {"channel": "GaN", "host": "Ti", "guest": "P", "share": 0.1, "nitrogen": 0}, "what": "one periodic stack of amorphous Ti₀.₉P₀.₁O₂.₀₅ and GaN(0001), with two interfaces", "formula": "Ga120Ti32H18N120O83P4", "method": "Quenched from the melt with the learned potential PET-MAD, and partly relaxed in r²SCAN with the channel's inner planes held. The barriers use this stack's line-up, HSE06 edges for the channel, and dielectric-dependent PBE0 edges for the vibrating glass. The channel is two mirrored halves, whose backs are capped with hydrogen and face each other across a gap.", "check_against_measurements": {"summary": "Barriers for holes were compared with 18 photoemission values from three groups, mostly of simple oxides on GaN. A change of insulator within one group's values was 0.63 eV off, against 1.03 eV for predicting no change, but among the metal oxides alone it was hardly better than predicting no change. Barriers for electrons failed the same check (1.6 eV off, no better than no change), and oxynitrides, the interface's own dipole and the other properties are unchecked.", "properties": {"barrier for holes": {"bar": "missed, with an error in a change of 0.63 eV, where 0.5 was allowed and predicting no change gives 1.03", "least_change_taken_as_resolved": "0.65 eV"}}, "failed": {"barrier for electrons": "an error in a change of 1.63 eV, against a bar of 0.50 and 1.60 for predicting no change"}}, "known_limit": "Against 12 measured cases on GaN and SiC, ten of this method's conduction edges were within about 0.8 eV, as often high as low. MgO's was about 3 eV too low, and that of an oxide of Al and Ti 1.5 eV too high. So a change in the barrier for electrons between insulators was no better than predicting none.", "caveats": ["By our own rule, a cell is partly crystallised if its cations' strongest Bragg peak is over half a perfect crystal's. Glassy ones have 0.15 to 0.4 of it, and some lie between.", "The hybrid's gaps of these glasses can miss those of real films by about 2 eV either way. Silica's is 9.9 eV against a measured 8.9 (Afanas'ev and Stesmans, 2000), and MgO's barriers on GaN are 2.3 eV for holes and 0.1 for electrons, against a measured 1.2 and 2.8 (Supardan and colleagues, 2019)."], "against_photoemission": "This very pair wasn't compared. In the check's TiO₂ on GaN, the insulator's conduction edge over the channel's valence edge is 0.53 eV above one group's measured value, and the barrier for holes is 0.34 eV above one group's measured value. This design may miss by another amount.", "quench_ps": 13.8, "partly_crystallised": false, "strongest_bragg_peak_of_the_cations": 0.272, "barriers_ev": {"electrons": 0.627, "holes": 1.33}, "r2scan_gap_at_one_k_point_ev": 2.334, "largest_force_left_ev_angstrom": 0.053, "structure_from_learned_potential": {"lattice_angstrom": [[9.567, 5.524, 0.0], [-9.567, 5.524, 0.0], [0.0, 0.0, 45.621]], "sites_fractional": [["Ga", 0.9957, 0.5013, 0.6162], ["Ga", 0.1651, 0.8315, 0.6143], ["Ga", 0.9972, 0.0004, 0.6146], ["Ga", 0.165, 0.3338, 0.6137], ["Ga", 0.3308, 0.6621, 0.6146], ["Ga", 0.3283, 0.1641, 0.6144], ["Ga", 0.4993, 0.5021, 0.6148], ["Ga", 0.67, 0.8322, 0.6147], ["Ga", 0.4951, 0.9985, 0.6147], ["Ga", 0.669, 0.3299, 0.6132], ["Ga", 0.8277, 0.6618, 0.6129], ["Ga", 0.8266, 0.1603, 0.6175], ["N", 0.1648, 0.6636, 0.6004], ["N", 0.3303, 0.9991, 0.6004], ["N", 0.1631, 0.1665, 0.5999], ["N", 0.3313, 0.4977, 0.5999], ["N", 0.4996, 0.8316, 0.6028], ["N", 0.4997, 0.3326, 0.6025], ["N", 0.6639, 0.6656, 0.5993], ["N", 0.8317, 0.9995, 0.6002], ["N", 0.663, 0.1594, 0.6005], ["N", 0.8333, 0.4995, 0.5992], ["N", 0.997, 0.8321, 0.6018], ["N", 0.9938, 0.3312, 0.6032], ["Ga", 0.1661, 0.6657, 0.5582], ["Ga", 0.3331, 0.9999, 0.5579], ["Ga", 0.166, 0.1665, 0.5577], ["Ga", 0.3332, 0.4998, 0.5577], ["Ga", 0.5002, 0.8331, 0.5587], ["Ga", 0.5001, 0.3335, 0.5586], ["Ga", 0.6662, 0.6667, 0.5574], ["Ga", 0.8333, 0.0003, 0.5581], ["Ga", 0.6668, 0.1652, 0.5581], ["Ga", 0.8342, 0.5002, 0.5574], ["Ga", 0.9998, 0.8335, 0.5584], ["Ga", 0.9983, 0.3329, 0.5591], ["N", 0.0, 0.5, 0.5441], ["N", 0.1667, 0.8333, 0.5441], ["N", 0.0, 0.0, 0.5441], ["N", 0.1667, 0.3333, 0.5441], ["N", 0.3333, 0.6667, 0.5441], ["N", 0.3333, 0.1667, 0.5441], ["N", 0.5, 0.5, 0.5441], ["N", 0.6667, 0.8333, 0.5441], ["N", 0.5, 0.0, 0.5441], ["N", 0.6667, 0.3333, 0.5441], ["N", 0.8333, 0.6667, 0.5441], ["N", 0.8333, 0.1667, 0.5441], ["Ga", 0.0, 0.5, 0.5012], ["Ga", 0.1667, 0.8333, 0.5012], ["Ga", 0.0, 0.0, 0.5012], ["Ga", 0.1667, 0.3333, 0.5012], ["Ga", 0.3333, 0.6667, 0.5012], ["Ga", 0.3333, 0.1667, 0.5012], ["Ga", 0.5, 0.5, 0.5012], ["Ga", 0.6667, 0.8333, 0.5012], ["Ga", 0.5, 0.0, 0.5012], ["Ga", 0.6667, 0.3333, 0.5012], ["Ga", 0.8333, 0.6667, 0.5012], ["Ga", 0.8333, 0.1667, 0.5012], ["N", 0.1667, 0.6667, 0.4871], ["N", 0.3333, 1.0, 0.4871], ["N", 0.1667, 0.1667, 0.4871], ["N", 0.3333, 0.5, 0.4871], ["N", 0.5, 0.8333, 0.4871], ["N", 0.5, 0.3333, 0.4871], ["N", 0.6667, 0.6667, 0.4871], ["N", 0.8333, 1.0, 0.4871], ["N", 0.6667, 0.1667, 0.4871], ["N", 0.8333, 0.5, 0.4871], ["N", 0.0, 0.8333, 0.4871], ["N", 1.0, 0.3333, 0.4871], ["Ga", 0.1667, 0.6667, 0.4442], ["Ga", 0.3333, 1.0, 0.4442], ["Ga", 0.1667, 0.1667, 0.4442], ["Ga", 0.3333, 0.5, 0.4442], ["Ga", 0.5, 0.8333, 0.4442], ["Ga", 0.5, 0.3333, 0.4442], ["Ga", 0.6667, 0.6667, 0.4442], ["Ga", 0.8333, 1.0, 0.4442], ["Ga", 0.6667, 0.1667, 0.4442], ["Ga", 0.8333, 0.5, 0.4442], ["Ga", 0.0, 0.8333, 0.4442], ["Ga", 1.0, 0.3333, 0.4442], ["N", 0.0, 0.5, 0.4302], ["N", 0.1667, 0.8333, 0.4302], ["N", 0.0, 0.0, 0.4302], ["N", 0.1667, 0.3333, 0.4302], ["N", 0.3333, 0.6667, 0.4302], ["N", 0.3333, 0.1667, 0.4302], ["N", 0.5, 0.5, 0.4302], ["N", 0.6667, 0.8333, 0.4302], ["N", 0.5, 0.0, 0.4302], ["N", 0.6667, 0.3333, 0.4302], ["N", 0.8333, 0.6667, 0.4302], ["N", 0.8333, 0.1667, 0.4302], ["Ga", 0.0, 0.5, 0.3873], ["Ga", 0.1667, 0.8333, 0.3873], ["Ga", 0.0, 0.0, 0.3873], ["Ga", 0.1667, 0.3333, 0.3873], ["Ga", 0.3333, 0.6667, 0.3873], ["Ga", 0.3333, 0.1667, 0.3873], ["Ga", 0.5, 0.5, 0.3873], ["Ga", 0.6667, 0.8333, 0.3873], ["Ga", 0.5, 0.0, 0.3873], ["Ga", 0.6667, 0.3333, 0.3873], ["Ga", 0.8333, 0.6667, 0.3873], ["Ga", 0.8333, 0.1667, 0.3873], ["N", 0.1667, 0.6667, 0.3733], ["N", 0.3333, 1.0, 0.3733], ["N", 0.1667, 0.1667, 0.3733], ["N", 0.3333, 0.5, 0.3733], ["N", 0.5, 0.8333, 0.3733], ["N", 0.5, 0.3333, 0.3733], ["N", 0.6667, 0.6667, 0.3733], ["N", 0.8333, 1.0, 0.3733], ["N", 0.6667, 0.1667, 0.3733], ["N", 0.8333, 0.5, 0.3733], ["N", 0.0, 0.8333, 0.3733], ["N", 1.0, 0.3333, 0.3733], ["H", 0.3333, 1.0, 0.3509], ["H", 0.1667, 0.1667, 0.3509], ["H", 0.3333, 0.5, 0.3509], ["H", 0.5, 0.8333, 0.3509], ["H", 0.6667, 0.6667, 0.3509], ["H", 0.6667, 0.1667, 0.3509], ["H", 0.8333, 0.5, 0.3509], ["H", 0.0, 0.8333, 0.3509], ["H", 1.0, 0.3333, 0.3509], ["Ga", 0.0025, 0.5029, 0.9987], ["Ga", 0.1641, 0.8356, 0.0011], ["Ga", 0.9996, 0.0001, 0.0008], ["Ga", 0.173, 0.3357, 0.9966], ["Ga", 0.3326, 0.6732, 0.001], ["Ga", 0.3356, 0.168, 0.0028], ["Ga", 0.5012, 0.5045, 0.9991], ["Ga", 0.6633, 0.835, 0.9993], ["Ga", 0.5026, 0.0083, 0.0022], ["Ga", 0.6661, 0.3366, 0.0001], ["Ga", 0.8343, 0.6696, 0.0016], ["Ga", 0.8336, 0.1723, 0.9985], ["N", 0.1638, 0.6683, 0.0142], ["N", 0.3311, 0.9972, 0.0156], ["N", 0.1666, 0.1684, 0.0134], ["N", 0.3338, 0.505, 0.013], ["N", 0.4992, 0.8372, 0.0151], ["N", 0.5026, 0.3402, 0.0148], ["N", 0.6669, 0.6702, 0.0136], ["N", 0.8321, 0.0039, 0.0124], ["N", 0.6708, 0.1738, 0.015], ["N", 0.8354, 0.5022, 0.0136], ["N", 0.9991, 0.8356, 0.0161], ["N", 0.0057, 0.3358, 0.0124], ["Ga", 0.1659, 0.6666, 0.0569], ["Ga", 0.3329, 0.9989, 0.0577], ["Ga", 0.1664, 0.1674, 0.0566], ["Ga", 0.3331, 0.5001, 0.0561], ["Ga", 0.4999, 0.8336, 0.0572], ["Ga", 0.5013, 0.335, 0.0571], ["Ga", 0.6663, 0.667, 0.0566], ["Ga", 0.8328, 0.0006, 0.0561], ["Ga", 0.6679, 0.168, 0.0572], ["Ga", 0.834, 0.5001, 0.0566], ["Ga", 0.0001, 0.8337, 0.0577], ["Ga", 0.0015, 0.3338, 0.0557], ["N", 0.0, 0.5, 0.071], ["N", 0.1667, 0.8333, 0.071], ["N", 0.0, 0.0, 0.071], ["N", 0.1667, 0.3333, 0.071], ["N", 0.3333, 0.6667, 0.071], ["N", 0.3333, 0.1667, 0.071], ["N", 0.5, 0.5, 0.071], ["N", 0.6667, 0.8333, 0.071], ["N", 0.5, 0.0, 0.071], ["N", 0.6667, 0.3333, 0.071], ["N", 0.8333, 0.6667, 0.071], ["N", 0.8333, 0.1667, 0.071], ["Ga", 0.0, 0.5, 0.1139], ["Ga", 0.1667, 0.8333, 0.1139], ["Ga", 0.0, 0.0, 0.1139], ["Ga", 0.1667, 0.3333, 0.1139], ["Ga", 0.3333, 0.6667, 0.1139], ["Ga", 0.3333, 0.1667, 0.1139], ["Ga", 0.5, 0.5, 0.1139], ["Ga", 0.6667, 0.8333, 0.1139], ["Ga", 0.5, 0.0, 0.1139], ["Ga", 0.6667, 0.3333, 0.1139], ["Ga", 0.8333, 0.6667, 0.1139], ["Ga", 0.8333, 0.1667, 0.1139], ["N", 0.1667, 0.6667, 0.1279], ["N", 0.3333, 1.0, 0.1279], ["N", 0.1667, 0.1667, 0.1279], ["N", 0.3333, 0.5, 0.1279], ["N", 0.5, 0.8333, 0.1279], ["N", 0.5, 0.3333, 0.1279], ["N", 0.6667, 0.6667, 0.1279], ["N", 0.8333, 1.0, 0.1279], ["N", 0.6667, 0.1667, 0.1279], ["N", 0.8333, 0.5, 0.1279], ["N", 0.0, 0.8333, 0.1279], ["N", 1.0, 0.3333, 0.1279], ["Ga", 0.1667, 0.6667, 0.1708], ["Ga", 0.3333, 1.0, 0.1708], ["Ga", 0.1667, 0.1667, 0.1708], ["Ga", 0.3333, 0.5, 0.1708], ["Ga", 0.5, 0.8333, 0.1708], ["Ga", 0.5, 0.3333, 0.1708], ["Ga", 0.6667, 0.6667, 0.1708], ["Ga", 0.8333, 1.0, 0.1708], ["Ga", 0.6667, 0.1667, 0.1708], ["Ga", 0.8333, 0.5, 0.1708], ["Ga", 0.0, 0.8333, 0.1708], ["Ga", 1.0, 0.3333, 0.1708], ["N", 0.0, 0.5, 0.1848], ["N", 0.1667, 0.8333, 0.1848], ["N", 0.0, 0.0, 0.1848], ["N", 0.1667, 0.3333, 0.1848], ["N", 0.3333, 0.6667, 0.1848], ["N", 0.3333, 0.1667, 0.1848], ["N", 0.5, 0.5, 0.1848], ["N", 0.6667, 0.8333, 0.1848], ["N", 0.5, 0.0, 0.1848], ["N", 0.6667, 0.3333, 0.1848], ["N", 0.8333, 0.6667, 0.1848], ["N", 0.8333, 0.1667, 0.1848], ["Ga", 0.0, 0.5, 0.2277], ["Ga", 0.1667, 0.8333, 0.2277], ["Ga", 0.0, 0.0, 0.2277], ["Ga", 0.1667, 0.3333, 0.2277], ["Ga", 0.3333, 0.6667, 0.2277], ["Ga", 0.3333, 0.1667, 0.2277], ["Ga", 0.5, 0.5, 0.2277], ["Ga", 0.6667, 0.8333, 0.2277], ["Ga", 0.5, 0.0, 0.2277], ["Ga", 0.6667, 0.3333, 0.2277], ["Ga", 0.8333, 0.6667, 0.2277], ["Ga", 0.8333, 0.1667, 0.2277], ["N", 0.1667, 0.6667, 0.2418], ["N", 0.3333, 1.0, 0.2418], ["N", 0.1667, 0.1667, 0.2418], ["N", 0.3333, 0.5, 0.2418], ["N", 0.5, 0.8333, 0.2418], ["N", 0.5, 0.3333, 0.2418], ["N", 0.6667, 0.6667, 0.2418], ["N", 0.8333, 1.0, 0.2418], ["N", 0.6667, 0.1667, 0.2418], ["N", 0.8333, 0.5, 0.2418], ["N", 0.0, 0.8333, 0.2418], ["N", 1.0, 0.3333, 0.2418], ["H", 0.3333, 1.0, 0.2641], ["H", 0.1667, 0.1667, 0.2641], ["H", 0.3333, 0.5, 0.2641], ["H", 0.5, 0.8333, 0.2641], ["H", 0.6667, 0.6667, 0.2641], ["H", 0.6667, 0.1667, 0.2641], ["H", 0.8333, 0.5, 0.2641], ["H", 0.0, 0.8333, 0.2641], ["H", 1.0, 0.3333, 0.2641], ["O", 0.9365, 0.557, 0.757], ["Ti", 0.3219, 0.4989, 0.682], ["O", 0.4292, 0.5977, 0.7635], ["Ti", 0.6365, 0.1983, 0.8688], ["O", 0.2357, 0.6551, 0.7564], ["O", 0.714, 0.8265, 0.6545], ["O", 0.4133, 0.2757, 0.9178], ["O", 0.7168, 0.0847, 0.869], ["O", 0.1075, 0.6863, 0.7122], ["O", 0.4852, 0.4977, 0.8914], ["O", 0.996, 0.5384, 0.657], ["O", 0.9837, 0.8247, 0.9164], ["O", 0.3038, 0.8201, 0.8512], ["O", 0.1244, 0.831, 0.9607], ["Ti", 0.7971, 0.1997, 0.7986], ["O", 0.6473, 0.4079, 0.7952], ["O", 0.6073, 0.855, 0.7499], ["Ti", 0.8424, 0.9979, 0.6805], ["O", 0.8156, 0.0905, 0.7682], ["P", 0.3299, 0.6319, 0.7798], ["O", 0.8437, 0.212, 0.9582], ["O", 0.0264, 0.3376, 0.7431], ["O", 0.4351, 0.6648, 0.8556], ["O", 0.3996, 0.0089, 0.9164], ["O", 0.1998, 0.7316, 0.908], ["Ti", 0.7746, 0.5175, 0.7377], ["Ti", 0.5305, 0.2436, 0.776], ["O", 0.2332, 0.5245, 0.8025], ["O", 0.8505, 0.6117, 0.8214], ["Ti", 0.7999, 0.4684, 0.6741], ["O", 0.3879, 0.0881, 0.6998], ["O", 0.8108, 0.1041, 0.6565], ["Ti", 0.0321, 0.5047, 0.732], ["O", 0.6176, 0.8234, 0.9603], ["O", 0.6834, 0.2507, 0.9082], ["O", 0.8966, 0.129, 0.8214], ["Ti", 0.1718, 0.6778, 0.6747], ["O", 0.8949, 0.0271, 0.901], ["O", 0.8631, 0.4292, 0.7101], ["Ti", 0.8313, 0.3406, 0.9388], ["O", 0.9203, 0.9551, 0.851], ["O", 0.3423, 0.274, 0.8475], ["O", 0.0093, 0.5028, 0.9576], ["O", 0.2164, 0.3375, 0.9572], ["O", 0.1761, 0.8137, 0.6537], ["O", 0.1955, 0.5164, 0.7019], ["Ti", 0.5076, 0.4334, 0.8565], ["Ti", 0.6052, 0.7035, 0.7371], ["P", 0.0121, 0.4217, 0.8733], ["O", 0.6775, 0.2087, 0.8256], ["O", 0.7787, 0.6113, 0.6519], ["P", 0.4542, 0.0035, 0.6876], ["O", 0.1333, 0.0219, 0.8146], ["O", 0.5834, 0.3695, 0.6832], ["O", 0.8073, 0.0741, 0.7162], ["O", 0.5382, 0.027, 0.9624], ["O", 0.4488, 0.0907, 0.8621], ["O", 0.2846, 0.1472, 0.6535], ["Ti", 0.9689, 0.1549, 0.7402], ["O", 0.6023, 0.3508, 0.7389], ["Ti", 0.1686, 0.1818, 0.6736], ["O", 0.6483, 0.1713, 0.7691], ["Ti", 0.4949, 0.8637, 0.9447], ["Ti", 0.183, 0.5965, 0.9303], ["O", 0.4769, 0.0132, 0.6549], ["Ti", 0.4558, 0.2793, 0.7087], ["O", 0.4394, 0.947, 0.7494], ["O", 0.0062, 0.446, 0.9066], ["O", 0.3179, 0.5536, 0.9162], ["O", 0.3619, 0.2055, 0.753], ["O", 0.3199, 0.7128, 0.9608], ["O", 0.4005, 0.7644, 0.7994], ["Ti", 0.2982, 0.0971, 0.8413], ["Ti", 0.2926, 0.9051, 0.8861], ["O", 0.6842, 0.3385, 0.9593], ["Ti", 0.952, 0.999, 0.8085], ["Ti", 0.5079, 0.6825, 0.8911], ["Ti", 0.2708, 0.8295, 0.7384], ["O", 0.6366, 0.377, 0.857], ["O", 0.1769, 0.9086, 0.7563], ["Ti", 0.884, 0.104, 0.8653], ["O", 0.8716, 0.3946, 0.8607], ["O", 0.507, 0.8353, 0.9059], ["Ti", 0.4893, 0.1839, 0.9353], ["O", 0.7712, 0.5988, 0.7043], ["O", 0.1832, 0.3385, 0.6549], ["O", 0.3036, 0.6351, 0.6549], ["O", 0.8977, 0.3842, 0.8008], ["O", 0.7018, 0.7531, 0.8878], ["O", 0.3513, 0.8494, 0.6971], ["O", 0.035, 0.1075, 0.7058], ["Ti", 0.3001, 0.6717, 0.8357], ["O", 0.4966, 0.5479, 0.6537], ["O", 0.0242, 0.289, 0.8707], ["Ti", 0.2172, 0.0668, 0.7746], ["Ti", 0.6636, 0.6612, 0.6767], ["O", 0.0004, 0.0252, 0.6552], ["Ti", 0.8848, 0.8724, 0.8886], ["Ti", 0.7867, 0.4241, 0.8247], ["O", 0.4979, 0.5996, 0.7051], ["Ti", 0.6459, 0.0299, 0.7422], ["O", 0.5773, 0.5668, 0.8273], ["O", 0.0538, 0.088, 0.7699], ["O", 0.383, 0.1204, 0.8016], ["O", 0.7006, 0.6256, 0.7591], ["O", 0.8154, 0.8295, 0.7994], ["O", 0.738, 0.8087, 0.7066], ["P", 0.9909, 0.8297, 0.95], ["O", 0.1326, 0.5411, 0.8576], ["O", 0.5932, 0.0561, 0.7032], ["O", 0.8593, 0.6976, 0.9613], ["O", 0.9922, 0.9633, 0.9607], ["Ti", 0.3675, 0.4096, 0.9327], ["O", 0.3145, 0.3229, 0.6993], ["O", 0.3856, 0.1567, 0.9661], ["Ti", 0.7205, 0.6338, 0.8017], ["O", 0.7397, 0.3275, 0.6495], ["O", 0.499, 0.5023, 0.9588], ["O", 0.1878, 0.976, 0.8712]]}, "structure_after_r2scan": {"lattice_angstrom": [[9.567, 5.524, 0.0], [-9.567, 5.524, 0.0], [0.0, 0.0, 45.621]], "sites_fractional": [["Ga", 0.997, 0.5014, 0.616], ["Ga", 0.166, 0.8314, 0.6144], ["Ga", 0.9982, 0.0002, 0.6146], ["Ga", 0.1662, 0.3334, 0.614], ["Ga", 0.3317, 0.6619, 0.6148], ["Ga", 0.3294, 0.1636, 0.6146], ["Ga", 0.5, 0.5022, 0.6149], ["Ga", 0.6712, 0.8318, 0.6151], ["Ga", 0.4962, 0.9984, 0.6148], ["Ga", 0.6694, 0.3297, 0.6135], ["Ga", 0.8283, 0.6613, 0.6131], ["Ga", 0.8278, 0.1602, 0.6175], ["N", 0.166, 0.6637, 0.6005], ["N", 0.3315, 0.9988, 0.6005], ["N", 0.1644, 0.1665, 0.6], ["N", 0.3321, 0.4977, 0.6001], ["N", 0.5007, 0.8316, 0.6029], ["N", 0.5004, 0.3325, 0.6026], ["N", 0.6649, 0.6655, 0.5995], ["N", 0.8325, 0.9991, 0.6004], ["N", 0.6642, 0.1596, 0.6007], ["N", 0.834, 0.499, 0.5993], ["N", 0.9978, 0.8317, 0.6018], ["N", 0.9951, 0.3311, 0.6033], ["Ga", 0.1663, 0.6658, 0.5582], ["Ga", 0.3332, 0.9999, 0.558], ["Ga", 0.1662, 0.1666, 0.5578], ["Ga", 0.3332, 0.4998, 0.5578], ["Ga", 0.5004, 0.8331, 0.5589], ["Ga", 0.5001, 0.3336, 0.5587], ["Ga", 0.6664, 0.6668, 0.5576], ["Ga", 0.8333, 0.0002, 0.5582], ["Ga", 0.6669, 0.1653, 0.5582], ["Ga", 0.8342, 0.5002, 0.5575], ["Ga", 0.9998, 0.8334, 0.5584], ["Ga", 0.9986, 0.3329, 0.5592], ["N", 0.0, 0.5, 0.5441], ["N", 0.1667, 0.8333, 0.5441], ["N", 0.0, 0.0, 0.5441], ["N", 0.1667, 0.3333, 0.5441], ["N", 0.3333, 0.6667, 0.5441], ["N", 0.3333, 0.1667, 0.5441], ["N", 0.5, 0.5, 0.5441], ["N", 0.6667, 0.8333, 0.5441], ["N", 0.5, 0.0, 0.5441], ["N", 0.6667, 0.3333, 0.5441], ["N", 0.8333, 0.6667, 0.5441], ["N", 0.8333, 0.1667, 0.5441], ["Ga", 0.0, 0.5, 0.5012], ["Ga", 0.1667, 0.8333, 0.5012], ["Ga", 0.0, 0.0, 0.5012], ["Ga", 0.1667, 0.3333, 0.5012], ["Ga", 0.3333, 0.6667, 0.5012], ["Ga", 0.3333, 0.1667, 0.5012], ["Ga", 0.5, 0.5, 0.5012], ["Ga", 0.6667, 0.8333, 0.5012], ["Ga", 0.5, 0.0, 0.5012], ["Ga", 0.6667, 0.3333, 0.5012], ["Ga", 0.8333, 0.6667, 0.5012], ["Ga", 0.8333, 0.1667, 0.5012], ["N", 0.1667, 0.6667, 0.4871], ["N", 0.3333, 1.0, 0.4871], ["N", 0.1667, 0.1667, 0.4871], ["N", 0.3333, 0.5, 0.4871], ["N", 0.5, 0.8333, 0.4871], ["N", 0.5, 0.3333, 0.4871], ["N", 0.6667, 0.6667, 0.4871], ["N", 0.8333, 1.0, 0.4871], ["N", 0.6667, 0.1667, 0.4871], ["N", 0.8333, 0.5, 0.4871], ["N", 0.0, 0.8333, 0.4871], ["N", 1.0, 0.3333, 0.4871], ["Ga", 0.1667, 0.6667, 0.4442], ["Ga", 0.3333, 1.0, 0.4442], ["Ga", 0.1667, 0.1667, 0.4442], ["Ga", 0.3333, 0.5, 0.4442], ["Ga", 0.5, 0.8333, 0.4442], ["Ga", 0.5, 0.3333, 0.4442], ["Ga", 0.6667, 0.6667, 0.4442], ["Ga", 0.8333, 1.0, 0.4442], ["Ga", 0.6667, 0.1667, 0.4442], ["Ga", 0.8333, 0.5, 0.4442], ["Ga", 0.0, 0.8333, 0.4442], ["Ga", 1.0, 0.3333, 0.4442], ["N", 0.0, 0.5, 0.4302], ["N", 0.1667, 0.8333, 0.4302], ["N", 0.0, 0.0, 0.4302], ["N", 0.1667, 0.3333, 0.4302], ["N", 0.3333, 0.6667, 0.4302], ["N", 0.3333, 0.1667, 0.4302], ["N", 0.5, 0.5, 0.4302], ["N", 0.6667, 0.8333, 0.4302], ["N", 0.5, 0.0, 0.4302], ["N", 0.6667, 0.3333, 0.4302], ["N", 0.8333, 0.6667, 0.4302], ["N", 0.8333, 0.1667, 0.4302], ["Ga", 0.0, 0.5, 0.3873], ["Ga", 0.1667, 0.8333, 0.3873], ["Ga", 0.0, 0.0, 0.3873], ["Ga", 0.1667, 0.3333, 0.3873], ["Ga", 0.3333, 0.6667, 0.3873], ["Ga", 0.3333, 0.1667, 0.3873], ["Ga", 0.5, 0.5, 0.3873], ["Ga", 0.6667, 0.8333, 0.3873], ["Ga", 0.5, 0.0, 0.3873], ["Ga", 0.6667, 0.3333, 0.3873], ["Ga", 0.8333, 0.6667, 0.3873], ["Ga", 0.8333, 0.1667, 0.3873], ["N", 0.1667, 0.6667, 0.3733], ["N", 0.3333, 1.0, 0.3733], ["N", 0.1667, 0.1667, 0.3733], ["N", 0.3333, 0.5, 0.3733], ["N", 0.5, 0.8333, 0.3733], ["N", 0.5, 0.3333, 0.3733], ["N", 0.6667, 0.6667, 0.3733], ["N", 0.8333, 1.0, 0.3733], ["N", 0.6667, 0.1667, 0.3733], ["N", 0.8333, 0.5, 0.3733], ["N", 0.0, 0.8333, 0.3733], ["N", 1.0, 0.3333, 0.3733], ["H", 0.3333, 1.0, 0.3509], ["H", 0.1667, 0.1667, 0.3509], ["H", 0.3333, 0.5, 0.3509], ["H", 0.5, 0.8333, 0.3509], ["H", 0.6667, 0.6667, 0.3509], ["H", 0.6667, 0.1667, 0.3509], ["H", 0.8333, 0.5, 0.3509], ["H", 0.0, 0.8333, 0.3509], ["H", 1.0, 0.3333, 0.3509], ["Ga", 0.0034, 0.5019, 0.9988], ["Ga", 0.1653, 0.8349, 0.0014], ["Ga", 0.0007, 0.9992, 0.0007], ["Ga", 0.1744, 0.3347, 0.9967], ["Ga", 0.3329, 0.6717, 0.0012], ["Ga", 0.3367, 0.1671, 0.0026], ["Ga", 0.5021, 0.5035, 0.9991], ["Ga", 0.6643, 0.8341, 0.9993], ["Ga", 0.5035, 0.0071, 0.0022], ["Ga", 0.6674, 0.3357, 0.0002], ["Ga", 0.8355, 0.669, 0.0017], ["Ga", 0.8349, 0.1714, 0.999], ["N", 0.1646, 0.6676, 0.0143], ["N", 0.3325, 0.9969, 0.0156], ["N", 0.1677, 0.1674, 0.0134], ["N", 0.3351, 0.5041, 0.013], ["N", 0.5002, 0.8363, 0.015], ["N", 0.5038, 0.3394, 0.0147], ["N", 0.668, 0.6695, 0.0136], ["N", 0.8334, 0.0027, 0.0124], ["N", 0.6717, 0.1727, 0.015], ["N", 0.8365, 0.5016, 0.0136], ["N", 0.0003, 0.8351, 0.0162], ["N", 0.007, 0.3354, 0.0125], ["Ga", 0.1659, 0.6665, 0.0569], ["Ga", 0.333, 0.9989, 0.0577], ["Ga", 0.1665, 0.1673, 0.0566], ["Ga", 0.3333, 0.5, 0.0562], ["Ga", 0.5, 0.8336, 0.0572], ["Ga", 0.5014, 0.335, 0.0571], ["Ga", 0.6664, 0.6669, 0.0566], ["Ga", 0.8329, 0.0005, 0.0562], ["Ga", 0.6679, 0.1679, 0.0572], ["Ga", 0.8341, 0.5, 0.0566], ["Ga", 0.0002, 0.8336, 0.0578], ["Ga", 0.0017, 0.3338, 0.0558], ["N", 0.0, 0.5, 0.071], ["N", 0.1667, 0.8333, 0.071], ["N", 0.0, 0.0, 0.071], ["N", 0.1667, 0.3333, 0.071], ["N", 0.3333, 0.6667, 0.071], ["N", 0.3333, 0.1667, 0.071], ["N", 0.5, 0.5, 0.071], ["N", 0.6667, 0.8333, 0.071], ["N", 0.5, 0.0, 0.071], ["N", 0.6667, 0.3333, 0.071], ["N", 0.8333, 0.6667, 0.071], ["N", 0.8333, 0.1667, 0.071], ["Ga", 0.0, 0.5, 0.1139], ["Ga", 0.1667, 0.8333, 0.1139], ["Ga", 0.0, 0.0, 0.1139], ["Ga", 0.1667, 0.3333, 0.1139], ["Ga", 0.3333, 0.6667, 0.1139], ["Ga", 0.3333, 0.1667, 0.1139], ["Ga", 0.5, 0.5, 0.1139], ["Ga", 0.6667, 0.8333, 0.1139], ["Ga", 0.5, 0.0, 0.1139], ["Ga", 0.6667, 0.3333, 0.1139], ["Ga", 0.8333, 0.6667, 0.1139], ["Ga", 0.8333, 0.1667, 0.1139], ["N", 0.1667, 0.6667, 0.1279], ["N", 0.3333, 1.0, 0.1279], ["N", 0.1667, 0.1667, 0.1279], ["N", 0.3333, 0.5, 0.1279], ["N", 0.5, 0.8333, 0.1279], ["N", 0.5, 0.3333, 0.1279], ["N", 0.6667, 0.6667, 0.1279], ["N", 0.8333, 1.0, 0.1279], ["N", 0.6667, 0.1667, 0.1279], ["N", 0.8333, 0.5, 0.1279], ["N", 0.0, 0.8333, 0.1279], ["N", 1.0, 0.3333, 0.1279], ["Ga", 0.1667, 0.6667, 0.1708], ["Ga", 0.3333, 1.0, 0.1708], ["Ga", 0.1667, 0.1667, 0.1708], ["Ga", 0.3333, 0.5, 0.1708], ["Ga", 0.5, 0.8333, 0.1708], ["Ga", 0.5, 0.3333, 0.1708], ["Ga", 0.6667, 0.6667, 0.1708], ["Ga", 0.8333, 1.0, 0.1708], ["Ga", 0.6667, 0.1667, 0.1708], ["Ga", 0.8333, 0.5, 0.1708], ["Ga", 0.0, 0.8333, 0.1708], ["Ga", 1.0, 0.3333, 0.1708], ["N", 0.0, 0.5, 0.1848], ["N", 0.1667, 0.8333, 0.1848], ["N", 0.0, 0.0, 0.1848], ["N", 0.1667, 0.3333, 0.1848], ["N", 0.3333, 0.6667, 0.1848], ["N", 0.3333, 0.1667, 0.1848], ["N", 0.5, 0.5, 0.1848], ["N", 0.6667, 0.8333, 0.1848], ["N", 0.5, 0.0, 0.1848], ["N", 0.6667, 0.3333, 0.1848], ["N", 0.8333, 0.6667, 0.1848], ["N", 0.8333, 0.1667, 0.1848], ["Ga", 0.0, 0.5, 0.2277], ["Ga", 0.1667, 0.8333, 0.2277], ["Ga", 0.0, 0.0, 0.2277], ["Ga", 0.1667, 0.3333, 0.2277], ["Ga", 0.3333, 0.6667, 0.2277], ["Ga", 0.3333, 0.1667, 0.2277], ["Ga", 0.5, 0.5, 0.2277], ["Ga", 0.6667, 0.8333, 0.2277], ["Ga", 0.5, 0.0, 0.2277], ["Ga", 0.6667, 0.3333, 0.2277], ["Ga", 0.8333, 0.6667, 0.2277], ["Ga", 0.8333, 0.1667, 0.2277], ["N", 0.1667, 0.6667, 0.2418], ["N", 0.3333, 1.0, 0.2418], ["N", 0.1667, 0.1667, 0.2418], ["N", 0.3333, 0.5, 0.2418], ["N", 0.5, 0.8333, 0.2418], ["N", 0.5, 0.3333, 0.2418], ["N", 0.6667, 0.6667, 0.2418], ["N", 0.8333, 1.0, 0.2418], ["N", 0.6667, 0.1667, 0.2418], ["N", 0.8333, 0.5, 0.2418], ["N", 0.0, 0.8333, 0.2418], ["N", 1.0, 0.3333, 0.2418], ["H", 0.3333, 1.0, 0.2641], ["H", 0.1667, 0.1667, 0.2641], ["H", 0.3333, 0.5, 0.2641], ["H", 0.5, 0.8333, 0.2641], ["H", 0.6667, 0.6667, 0.2641], ["H", 0.6667, 0.1667, 0.2641], ["H", 0.8333, 0.5, 0.2641], ["H", 0.0, 0.8333, 0.2641], ["H", 1.0, 0.3333, 0.2641], ["O", 0.94, 0.5484, 0.7569], ["Ti", 0.3261, 0.4979, 0.6822], ["O", 0.4323, 0.5925, 0.7635], ["Ti", 0.64, 0.1912, 0.8693], ["O", 0.2378, 0.6485, 0.7566], ["O", 0.7144, 0.8257, 0.6549], ["O", 0.4237, 0.2766, 0.9172], ["O", 0.721, 0.0781, 0.8693], ["O", 0.1102, 0.6816, 0.7123], ["O", 0.4854, 0.493, 0.8911], ["O", 0.9986, 0.5376, 0.6568], ["O", 0.9882, 0.8221, 0.9166], ["O", 0.3024, 0.8145, 0.8503], ["O", 0.1278, 0.8287, 0.961], ["Ti", 0.7986, 0.1906, 0.7989], ["O", 0.6512, 0.401, 0.7958], ["O", 0.6175, 0.8504, 0.7514], ["Ti", 0.845, 0.9965, 0.6801], ["O", 0.8189, 0.0863, 0.7682], ["P", 0.3325, 0.626, 0.7798], ["O", 0.8438, 0.2068, 0.9586], ["O", 0.0302, 0.3304, 0.7425], ["O", 0.443, 0.6672, 0.8554], ["O", 0.3987, 0.007, 0.9166], ["O", 0.2023, 0.7249, 0.9083], ["Ti", 0.779, 0.5128, 0.7381], ["Ti", 0.5335, 0.2382, 0.776], ["O", 0.2372, 0.518, 0.8024], ["O", 0.8548, 0.6041, 0.8218], ["Ti", 0.8062, 0.4697, 0.6743], ["O", 0.3985, 0.0925, 0.7], ["O", 0.8157, 0.106, 0.6567], ["Ti", 0.0346, 0.4963, 0.7312], ["O", 0.6196, 0.8214, 0.9602], ["O", 0.6868, 0.2432, 0.9087], ["O", 0.8962, 0.1175, 0.8216], ["Ti", 0.1746, 0.6786, 0.6744], ["O", 0.8963, 0.0221, 0.9019], ["O", 0.867, 0.4226, 0.7096], ["Ti", 0.8334, 0.3355, 0.9392], ["O", 0.9213, 0.946, 0.852], ["O", 0.3471, 0.2652, 0.8477], ["O", 0.0097, 0.4977, 0.9577], ["O", 0.2191, 0.3362, 0.9573], ["O", 0.1755, 0.8137, 0.6538], ["O", 0.1979, 0.5138, 0.702], ["Ti", 0.5112, 0.4241, 0.8574], ["Ti", 0.6092, 0.6974, 0.7379], ["P", 0.0193, 0.4143, 0.8734], ["O", 0.681, 0.2024, 0.8261], ["O", 0.7836, 0.6135, 0.6522], ["P", 0.4583, 0.0026, 0.6878], ["O", 0.1365, 0.0156, 0.8151], ["O", 0.5864, 0.3772, 0.6839], ["O", 0.8102, 0.0656, 0.7166], ["O", 0.5348, 0.0224, 0.9624], ["O", 0.4532, 0.0805, 0.862], ["O", 0.2878, 0.1466, 0.6537], ["Ti", 0.9722, 0.1477, 0.7403], ["O", 0.6063, 0.3461, 0.7391], ["Ti", 0.1711, 0.1803, 0.6737], ["O", 0.6486, 0.1632, 0.7692], ["Ti", 0.4947, 0.8589, 0.9449], ["Ti", 0.1844, 0.5896, 0.9304], ["O", 0.4792, 0.0123, 0.655], ["Ti", 0.4593, 0.2814, 0.709], ["O", 0.4427, 0.9361, 0.7489], ["O", 0.0127, 0.436, 0.9069], ["O", 0.3228, 0.5502, 0.9165], ["O", 0.3648, 0.2023, 0.7537], ["O", 0.321, 0.707, 0.961], ["O", 0.404, 0.7591, 0.7992], ["Ti", 0.3029, 0.0886, 0.8412], ["Ti", 0.2978, 0.8999, 0.8863], ["O", 0.6867, 0.3351, 0.9594], ["Ti", 0.9541, 0.9897, 0.809], ["Ti", 0.5067, 0.678, 0.8916], ["Ti", 0.2718, 0.8218, 0.7384], ["O", 0.6431, 0.3699, 0.8578], ["O", 0.1819, 0.9043, 0.7566], ["Ti", 0.8877, 0.0968, 0.8655], ["O", 0.8794, 0.3896, 0.861], ["O", 0.5025, 0.8313, 0.9059], ["Ti", 0.4926, 0.1809, 0.9357], ["O", 0.7808, 0.5982, 0.7047], ["O", 0.1863, 0.3375, 0.655], ["O", 0.3051, 0.6349, 0.655], ["O", 0.901, 0.3752, 0.8011], ["O", 0.7008, 0.7481, 0.8898], ["O", 0.3508, 0.8494, 0.6969], ["O", 0.0381, 0.1028, 0.7057], ["Ti", 0.3046, 0.6685, 0.8355], ["O", 0.4985, 0.547, 0.6538], ["O", 0.0303, 0.2811, 0.8703], ["Ti", 0.2204, 0.0616, 0.7751], ["Ti", 0.6668, 0.6586, 0.6771], ["O", 0.0032, 0.0243, 0.655], ["Ti", 0.8838, 0.8664, 0.8897], ["Ti", 0.7917, 0.4164, 0.8254], ["O", 0.5003, 0.5956, 0.7055], ["Ti", 0.6482, 0.022, 0.7423], ["O", 0.5805, 0.5584, 0.8283], ["O", 0.0549, 0.0792, 0.7704], ["O", 0.3868, 0.113, 0.8016], ["O", 0.7049, 0.619, 0.7595], ["O", 0.8184, 0.8202, 0.8001], ["O", 0.7394, 0.8016, 0.7071], ["P", 0.9946, 0.8276, 0.9502], ["O", 0.1415, 0.5345, 0.8585], ["O", 0.5965, 0.0487, 0.7031], ["O", 0.8628, 0.6954, 0.9614], ["O", 0.9957, 0.961, 0.9608], ["Ti", 0.3705, 0.4051, 0.9328], ["O", 0.3159, 0.3222, 0.6996], ["O", 0.3854, 0.1566, 0.9659], ["Ti", 0.7228, 0.6234, 0.8025], ["O", 0.7371, 0.3279, 0.65], ["O", 0.5018, 0.5, 0.9587], ["O", 0.1936, 0.9702, 0.8715]]}, "definitions": "The barrier for holes is the channel's valence edge less the insulator's, and that for electrons is the insulator's conduction edge less the channel's. By our own rule, the glass's valence edge passes over one filled level for every 20 anions, which in oxides usually puts it 0.2 to 0.7 eV under the highest, and with nitrogen can put it further. Its conduction edge passes over up to as many empty levels that are spread over fewer than ten atoms.", "run_times": ["r²SCAN and HSE06 on the channel's crystal (4 atoms): 11 s on 16 vCPUs (Intel Xeon).", "melt, quench and vibrations of the glass with PET-MAD, 6 runs (107 atoms): 1,741 to 2,108 s each on 4 vCPUs (AMD EPYC).", "r²SCAN relaxation of the glass in the DFT code, 6 runs (107 atoms): 352 to 681 s each on 16 vCPUs (AMD EPYC, Intel Xeon).", "levels of the glass in the DFT code, once with HSE06 and twice with dielectric-dependent PBE0, 6 runs (107 atoms): 315 to 547 s each on 16 vCPUs (AMD EPYC, Intel Xeon).", "melt and quench of the insulator on the channel with PET-MAD, 10 runs (287 atoms): 786 to 1,757 s each on 16 vCPUs (AMD EPYC, Intel Xeon).", "r²SCAN relaxation of the stack in the DFT code, 10 runs (377 atoms): 444 to 1,062 s each on 16 vCPUs (AMD EPYC, Intel Xeon)."]}